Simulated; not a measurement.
{"formula": "LaCuW2O8", "space_group": "P-1", "property": "Seebeck coefficient against doping and temperature", "of": {"carriers": "holes"}, "method": {"name": "Boltzmann equation at a constant relaxation time, on r²SCAN's bands with spin–orbit coupling", "program": "The DFT code and BoltzTraP2 26.3.1", "known_error": "In our only tests with gaps over 1 eV in r²SCAN, on three oxides and TiCoSb, whose gaps reach 2.2 eV, it fell short of all 14 measured coefficients, typically by a third."}, "notes": ["BoltzTraP2 interpolated the bands from 196 k-points that symmetry leaves distinct, and misses further points near the edges by about 1 meV.", "Each mass is that of one parabolic band with as many holes and the same conductivity or Seebeck coefficient. Those are of the holes alone, and count the undoped crystal's own among them.", "While one sign of carrier conducts, the coefficient depends on how the relaxation time changes with energy, and not on its length. The second set of values has scattering in proportion to the density of states, which in doped crystals missed measurements by more, nearly always falling short, and sometimes had the wrong sign.", "The highest power factor is sought among the dopings of 10¹⁷ to 10²¹ per cm³ that give the coefficient the carriers' own sign, and leave the Fermi level within 0.5 eV of the gap.", "Doping only moves the Fermi level in the static crystal's bands, which is crude at 10²¹ per cm³. Phonon drag and polarons are left out, and whether the crystal can be so doped or so heated isn't calculated.", "The remaining notes are on the crystal's structure and ground state.", "r²SCAN binds monovalent Cu in oxides too weakly against divalent Cu and the metal, by about 0.1 eV for each Cu atom in our test against measurement. So it makes Cu₂O unstable against CuO and Cu, though the real one is stable.", "r²SCAN puts Cu's and Ag's filled d levels too high, so such a compound's gap is typically 0.8 to 1.5 eV too narrow, and can close."], "caution": "Some of these results are doubtful; see the notes after them.", "structure": {"cell": {"a": 7.235, "b": 7.453, "c": 7.653, "alpha": 115.33, "beta": 115.44, "gamma": 90.98}, "sites": [["La", "2i", 0.1797, 0.2823, 0.4537], ["Cu", "2i", 0.2252, 0.6914, -0.0341], ["W", "2i", 0.2703, 0.2999, 0.0312], ["W", "2i", 0.3565, 0.9002, 0.7074], ["O", "2i", 0.052, 0.3092, 0.0883], ["O", "2i", 0.1495, 0.9962, 0.8041], ["O", "2i", 0.1802, 0.6476, 0.5567], ["O", "2i", 0.1987, 0.371, 0.8189], ["O", "2i", 0.2942, 0.9856, 0.5136], ["O", "2i", 0.3883, 0.1683, 0.2531], ["O", "2i", 0.4611, 0.5292, 0.2636], ["O", "2i", 0.4814, 0.8261, 0.0116]], "relaxed_in": "r²SCAN", "starting_structure": "a measured one from the Crystallography Open Database"}, "values": {"net_doping_per_cm3": [1e+18, 1e+19, 1e+20, 1e+21], "seebeck_coefficient_microvolt_per_K": {"300 K": [695, 497, 299, 107], "600 K": [754, 556, 358, 160], "900 K": [710, 584, 386, 186]}, "seebeck_coefficient_with_scattering_by_density_of_states_microvolt_per_K": {"300 K": [666, 467, 269, 70], "600 K": [725, 526, 328, 129], "900 K": [693, 562, 364, 165]}, "seebeck_coefficient_by_axis_microvolt_per_K": {"best conducting": {"300 K": [698, 499, 301, 109], "600 K": [754, 556, 357, 158], "900 K": [749, 580, 382, 181]}, "second": {"300 K": [689, 490, 292, 100], "600 K": [753, 555, 357, 161], "900 K": [669, 592, 396, 199]}, "third": {"300 K": [727, 529, 335, 173], "600 K": [800, 601, 403, 204], "900 K": [-52, 595, 413, 210]}}, "conductivity_over_relaxation_time_1e18_per_ohm_m_s": {"300 K": [0.006, 0.06, 0.58, 4.8], "600 K": [0.0035, 0.035, 0.35, 2.9], "900 K": [0.0025, 0.023, 0.23, 2.0]}, "conductivity_over_relaxation_time_by_axis_1e18_per_ohm_m_s": {"best conducting": {"300 K": [0.012, 0.12, 1.2, 10], "600 K": [0.0074, 0.074, 0.73, 6.2], "900 K": [0.0051, 0.049, 0.48, 4.2]}, "second": {"300 K": [0.0054, 0.054, 0.53, 4.1], "600 K": [0.0031, 0.031, 0.3, 2.5], "900 K": [0.0023, 0.021, 0.2, 1.8]}, "third": {"300 K": [0.00011, 0.0011, 0.011, 0.1], "600 K": [9.2e-05, 0.00092, 0.0092, 0.088], "900 K": [0.00014, 0.00073, 0.0072, 0.068]}}, "undoped_seebeck_coefficient_microvolt_per_K": {"900 K": -59}, "undoped_seebeck_coefficient_with_scattering_by_density_of_states_microvolt_per_K": {"900 K": -37}, "undoped_seebeck_coefficient_by_axis_microvolt_per_K": {"best conducting": {"900 K": -147}, "second": {"900 K": 399}, "third": {"900 K": -773}}, "undoped_conductivity_over_relaxation_time_1e18_per_ohm_m_s": {"900 K": 0.00097}, "undoped_conductivity_over_relaxation_time_by_axis_1e18_per_ohm_m_s": {"best conducting": {"900 K": 0.0017}, "second": {"900 K": 0.00088}, "third": {"900 K": 0.00035}}, "undoped_carriers_of_each_sign_per_cm3": {"900 K": 1.9e+17}, "fermi_level_below_the_valence_band_top_eV": {"300 K": [-0.16, -0.1, -0.04, 0.04], "600 K": [-0.37, -0.25, -0.13, 0.0], "900 K": [-0.6, -0.43, -0.25, -0.06]}, "conductivity_mass_in_electron_masses": {"300 K": [4.7, 4.7, 4.8, 5.9], "600 K": [8.0, 8.0, 8.1, 9.6], "900 K": [12, 12, 12, 14]}, "seebeck_mass_in_electron_masses": {"300 K": [4.8, 4.8, 4.7, 3.9], "600 K": [3.8, 3.8, 3.7, 3.3], "900 K": [3.1, 3.1, 3.1, 2.8]}, "highest_power_factor_over_relaxation_time_1e10_W_per_m_K2_s": {"300 K": 7.2, "600 K": 7.9, "900 K": 7.1}, "doping_at_that_power_factor_per_cm3": {"300 K": 4e+20, "600 K": 7e+20, "900 K": 9e+20}, "seebeck_coefficient_at_that_power_factor_microvolt_per_K": {"300 K": 185, "600 K": 196, "900 K": 200}, "gap_of_these_bands_eV": 1.45}, "ground_state": {"method": "r²SCAN", "program": "dft", "energy_above_hull_meV_per_atom": 13, "magnetic_order": "none"}, "notes_on_the_results": {"notes": ["The undoped crystal's own electrons and holes change the coefficient by 10 μV/K or more up to 10¹⁸ per cm³ at 900 K, and the second set's often at heavier doping and lower temperature too. Those values hang on the gap, and on giving electrons and holes the same relaxation time. r²SCAN usually makes a gap too narrow. HSE06 gives these bands a gap of 2.64 eV.", "The bands have a gap of 1.45 eV, against a gap of 1.50 eV without spin–orbit coupling. r²SCAN puts empty f bands too low and filled ones too high, so these results would be unreliable if the narrow f bands of La lay near a band edge, which this calculation doesn't tell.", "Within 0.3 eV of their top, the valence bands have maxima at the zone-boundary point k = (0, 0.5, 0) (one valley) and at the zone-boundary point k = (0, 0.5, 0) (one valley, 0.10 eV lower). Here k is in the reciprocal axes of the conventional cell. Valleys with a barrier of under 15 meV between them count as one.", "The undoped values hang on the gap, and the coefficient above all on the assumption that electrons and holes have the same relaxation time. At 300 and 600 K the gap is too wide for the sums to give them.", "The values without an axis are for grains of all orientations side by side. In so low a symmetry the axes are the conductivity's principal ones, which are found anew at each doping and temperature. It can conduct under 5% as well along the third as it does at best, so the coefficient there is of little use, and a few carriers of the other sign can set it."]}, "run_times": {"this_property": ["r²SCAN+SOC single point with band energies, 2 runs (24 atoms, 36 k-points): 47 s (bands at 63 k-points) and 88 s (bands at 173 k-points) on 16 vCPUs (AMD EPYC).", "BoltzTraP2, band interpolation and Boltzmann transport (24 atoms, 20 bands, 196 irreducible k-points): 5 s on 4 vCPUs (AMD EPYC).", "BoltzTraP2, band interpolation and search for valleys (24 atoms, 20 bands, 196 irreducible k-points): 2 s on 4 vCPUs (AMD EPYC).", "Together these used 36 vCPU-minutes."]}}